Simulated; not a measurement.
{"material": "monolayer ZrS₂ on Pt(111)", "family": "contacts to monolayer semiconductors", "design": {"channel": "ZrS2", "contact": "Pt", "face": null}, "system": "monolayer ZrS₂ on Pt(111)", "channel": "ZrS₂", "contact": "Pt", "contact_structure": "fcc", "contact_face": "(111)", "method": "One unstrained sheet on a slab of the contact, relaxed in r²SCAN+rVV10 by our DFT code, with 0.1 eV of Gaussian smearing, from a structure that the learned potential PET-MAD had chosen and relaxed. The free sheet's HSE06 band edges, with spin–orbit shifts from r²SCAN in VASP, are placed by the electrostatic potential at the sheet's innermost atoms. The values are the cells' weighted mean.", "check_against_measurements": {"summary": "Against published spectra of 18 monolayers on clean conductors (such as those of Bruix et al.), hole barriers were 0.20 eV off (root mean square, and 0.64 at worst), and the change from one channel to another 0.13 eV off, while three monolayer transistors' electron barriers (Xing et al. and Liu et al.) were 0.16 to 0.63 eV under the calculated ones. The change from one contact to another is much less sure: in those spectra it was 0.23 eV off, no better than predicting no change (0.20), and in devices, mostly of thicker flakes that were calculated as one sheet, it was 0.34 eV off against 0.42, a gain that rests on one laboratory's series, with only 5 of 14 large calculated changes measured at half their size or more. One more measured contact gave no result, as its relaxation didn't settle. A later comparison, with one spectrum each of MoSSe, WSSe, PtTe₂, phosphorene, arsenene and PbI₂ (such as that of Sakano et al.), was worse: their hole barriers were 0.38 eV off (0.73 for phosphorene), and a change of channel 0.41 eV, against 0.73 for predicting none. Beyond those, only the dichalcogenides of Mo and W, PtSe₂, InSe and GaSe were compared. The other properties, the metallic compounds and most of the other contacts weren't.", "properties": {"electron barrier": {"bar": "missed, with an error of 0.23 eV in a change of contact in spectra, against 0.20 for predicting no change, though it met the bar in devices and, over all the spectra, for a change of channel", "least_change_taken_as_resolved": "0.45 eV"}, "hole barrier": {"bar": "missed, with an error of 0.23 eV in a change of contact in spectra, against 0.20 for predicting no change, though it met the bar in devices and, over all the spectra, for a change of channel", "least_change_taken_as_resolved": "0.45 eV"}}, "failed": {"a barrier's change between two contacts, against spectra": "an error in a change of 0.23 eV, against a bar of 0.40 and 0.20 for predicting no change, though it beat that against devices"}}, "limits": "This is an ideal, clean and static contact to an undoped sheet, unlike a metal that is evaporated straight onto one. The free sheet's edges are moved rigidly, which leaves out the contact's screening of the gap and the mixing of their states. Barriers read from transistors can be far lower. Only pure Fe, Co and Ni have spin, and no charge density wave is looked for. The sheet can shift one thin slab's work function by up to about 0.3 eV.", "caution": "Some of these results are doubtful; see the notes after them.", "definitions": "The electron barrier is the sheet's conduction edge less the Fermi level, and the hole barrier the Fermi level less its valence edge. The spacing is between the two facing planes of atoms. The work of separation parts the two without letting either relax.", "free_sheet": {"structure": "1T", "lattice_A": [3.678, 3.678], "ionisation_energy_eV": 7.059, "electron_affinity_eV": 5.073}, "values": {"electron_barrier_eV": 0.758, "hole_barrier_eV": 1.228, "work_function_of_slab_underside_eV": 5.838, "vacuum_level_change_on_adding_sheet_eV": -0.311, "rigid_work_of_separation_J_per_m2": 1.314, "spacing_between_outer_planes_A": 2.166}, "cells": [{"contact_thickness": "4 planes", "contact_strains": [0.0018, 0.0018], "area_A2": 46.86, "weight": 0.5, "values": {"electron_barrier_eV": 0.734, "hole_barrier_eV": 1.252, "work_function_of_slab_underside_eV": 5.862, "vacuum_level_change_on_adding_sheet_eV": -0.338, "rigid_work_of_separation_J_per_m2": 1.236, "spacing_between_outer_planes_A": 2.185}, "largest_force_eV_per_A": 0.005, "structure_from_learned_potential": {"cell_A": [[7.356, 0.0, 0.0], [-3.678, 6.371, 0.0], [0.0, 0.0, 25.97]], "symbols": ["Zr", "S", "S", "Zr", "S", "S", "Zr", "S", "S", "Zr", "S", "S", "Pt", "Pt", "Pt", "Pt", "Pt", "Pt", "Pt", "Pt", "Pt", "Pt", "Pt", "Pt", "Pt", "Pt", "Pt", "Pt", "Pt", "Pt", "Pt", "Pt", "Pt", "Pt", "Pt", "Pt", "Pt", "Pt", "Pt", "Pt"], "positions_A": [[2.399, 3.728, 17.356], [2.494, 5.821, 18.958], [4.2, 4.828, 15.842], [0.524, 6.968, 17.934], [0.54, 9.243, 18.97], [2.119, 8.005, 16.153], [6.071, 3.847, 17.344], [5.893, 5.845, 18.955], [7.974, 5.059, 16.154], [4.131, 6.955, 17.309], [4.198, 9.079, 18.771], [6.189, 7.844, 16.154], [0.028, 0.02, 13.909], [2.641, 0.954, 13.896], [0.53, 2.727, 13.814], [-1.566, 4.52, 13.901], [5.293, 1.79, 13.895], [3.132, 3.654, 13.907], [1.012, 5.444, 13.899], [2.627, 5.157, 11.577], [-2.102, 6.067, 11.577], [-0.525, 1.517, 11.577], [4.729, 3.337, 11.577], [4.204, 0.607, 11.577], [2.102, 2.427, 11.577], [0.0, 4.247, 11.577], [1.576, 3.944, 9.304], [4.204, 4.854, 9.304], [5.78, 0.303, 9.304], [3.678, 2.124, 9.304], [-0.525, 5.764, 9.304], [1.051, 1.214, 9.304], [-1.051, 3.034, 9.304], [0.525, 2.73, 7.0], [3.153, 3.64, 7.0], [1.051, 5.461, 7.0], [2.627, 0.91, 7.0], [-1.576, 4.55, 7.0], [0.0, 0.0, 7.0], [5.254, 1.82, 7.0]]}, "structure_after_dft": {"cell_A": [[7.356, 0.0, 0.0], [-3.678, 6.371, 0.0], [0.0, 0.0, 25.97]], "symbols": ["Zr", "S", "S", "Zr", "S", "S", "Zr", "S", "S", "Zr", "S", "S", "Pt", "Pt", "Pt", "Pt", "Pt", "Pt", "Pt", "Pt", "Pt", "Pt", "Pt", "Pt", "Pt", "Pt", "Pt", "Pt", "Pt", "Pt", "Pt", "Pt", "Pt", "Pt", "Pt", "Pt", "Pt", "Pt", "Pt", "Pt"], "positions_A": [[2.401, 3.719, 17.34], [2.484, 5.82, 18.934], [4.198, 4.833, 15.837], [0.521, 6.968, 17.92], [0.544, 9.24, 18.943], [2.11, 8.002, 16.129], [6.076, 3.858, 17.33], [5.894, 5.856, 18.932], [7.971, 5.072, 16.132], [4.117, 6.963, 17.299], [4.197, 9.085, 18.742], [6.195, 7.842, 16.131], [0.033, 0.035, 13.9], [2.631, 0.946, 13.874], [0.525, 2.728, 13.802], [-1.564, 4.503, 13.891], [5.284, 1.795, 13.873], [3.107, 3.653, 13.89], [1.015, 5.443, 13.875], [2.627, 5.157, 11.566], [-2.102, 6.067, 11.566], [-0.525, 1.517, 11.566], [4.729, 3.337, 11.566], [4.204, 0.607, 11.566], [2.102, 2.427, 11.566], [0.0, 4.247, 11.566], [1.576, 3.944, 9.316], [4.204, 4.854, 9.316], [5.78, 0.303, 9.316], [3.678, 2.124, 9.316], [-0.525, 5.764, 9.316], [1.051, 1.214, 9.316], [-1.051, 3.034, 9.316], [0.525, 2.73, 7.034], [3.153, 3.64, 7.034], [1.051, 5.461, 7.034], [2.627, 0.91, 7.034], [-1.576, 4.55, 7.034], [0.0, 0.0, 7.034], [5.254, 1.82, 7.034]]}}, {"contact_thickness": "5 planes", "contact_strains": [0.0018, 0.0018], "area_A2": 46.86, "weight": 0.5, "values": {"electron_barrier_eV": 0.783, "hole_barrier_eV": 1.204, "work_function_of_slab_underside_eV": 5.814, "vacuum_level_change_on_adding_sheet_eV": -0.284, "rigid_work_of_separation_J_per_m2": 1.392, "spacing_between_outer_planes_A": 2.147}, "largest_force_eV_per_A": 0.028, "structure_from_learned_potential": {"cell_A": [[7.356, 0.0, 0.0], [-3.678, 6.371, 0.0], [0.0, 0.0, 28.258]], "symbols": ["Zr", "S", "S", "Zr", "S", "S", "Zr", "S", "S", "Zr", "S", "S", "Pt", "Pt", "Pt", "Pt", "Pt", "Pt", "Pt", "Pt", "Pt", "Pt", "Pt", "Pt", "Pt", "Pt", "Pt", "Pt", "Pt", "Pt", "Pt", "Pt", "Pt", "Pt", "Pt", "Pt", "Pt", "Pt", "Pt", "Pt", "Pt", "Pt", "Pt", "Pt", "Pt", "Pt", "Pt"], "positions_A": [[-0.534, 1.508, 20.226], [-0.515, 3.783, 21.258], [1.06, 2.543, 18.444], [-2.336, 4.638, 19.648], [-2.241, 6.733, 21.25], [-0.538, 5.737, 18.132], [3.074, 1.496, 19.598], [3.14, 3.619, 21.06], [5.132, 2.385, 18.444], [1.337, 4.759, 19.628], [1.157, 6.754, 21.243], [3.24, 5.972, 18.444], [-0.044, -0.017, 16.19], [2.656, 0.928, 16.206], [0.563, 2.696, 16.188], [-1.6, 4.566, 16.203], [5.266, 1.867, 16.188], [3.155, 3.636, 16.106], [1.059, 5.426, 16.195], [2.627, 5.157, 13.864], [-2.102, 6.067, 13.864], [-0.525, 1.517, 13.864], [4.729, 3.337, 13.864], [4.204, 0.607, 13.864], [2.102, 2.427, 13.864], [0.0, 4.247, 13.864], [1.576, 3.944, 11.58], [4.204, 4.854, 11.58], [5.78, 0.303, 11.58], [3.678, 2.124, 11.58], [-0.525, 5.764, 11.58], [1.051, 1.214, 11.58], [-1.051, 3.034, 11.58], [0.525, 2.73, 9.307], [3.153, 3.64, 9.307], [1.051, 5.461, 9.307], [2.627, 0.91, 9.307], [-1.576, 4.55, 9.307], [0.0, 0.0, 9.307], [5.254, 1.82, 9.307], [-0.525, 1.517, 7.0], [2.102, 2.427, 7.0], [0.0, 4.247, 7.0], [-2.102, 6.067, 7.0], [4.729, 3.337, 7.0], [2.627, 5.157, 7.0], [4.204, 0.607, 7.0]]}, "structure_after_dft": {"cell_A": [[7.356, 0.0, 0.0], [-3.678, 6.371, 0.0], [0.0, 0.0, 28.258]], "symbols": ["Zr", "S", "S", "Zr", "S", "S", "Zr", "S", "S", "Zr", "S", "S", "Pt", "Pt", "Pt", "Pt", "Pt", "Pt", "Pt", "Pt", "Pt", "Pt", "Pt", "Pt", "Pt", "Pt", "Pt", "Pt", "Pt", "Pt", "Pt", "Pt", "Pt", "Pt", "Pt", "Pt", "Pt", "Pt", "Pt", "Pt", "Pt", "Pt", "Pt", "Pt", "Pt", "Pt", "Pt"], "positions_A": [[-0.536, 1.507, 20.206], [-0.508, 3.794, 21.174], [1.023, 2.536, 18.388], [-2.322, 4.614, 19.554], [-2.238, 6.722, 21.169], [-0.544, 5.743, 18.07], [3.045, 1.5, 19.512], [3.137, 3.626, 20.947], [5.154, 2.354, 18.389], [1.348, 4.786, 19.522], [1.148, 6.754, 21.161], [3.257, 6.011, 18.388], [-0.035, -0.018, 16.145], [2.659, 0.951, 16.2], [0.556, 2.709, 16.144], [-1.621, 4.563, 16.195], [5.256, 1.859, 16.145], [3.153, 3.64, 16.11], [1.07, 5.414, 16.198], [2.627, 5.157, 13.849], [-2.102, 6.067, 13.849], [-0.525, 1.517, 13.849], [4.729, 3.337, 13.849], [4.204, 0.607, 13.849], [2.102, 2.427, 13.849], [0.0, 4.247, 13.849], [1.576, 3.944, 11.596], [4.204, 4.854, 11.596], [5.78, 0.303, 11.596], [3.678, 2.124, 11.596], [-0.525, 5.764, 11.596], [1.051, 1.214, 11.596], [-1.051, 3.034, 11.596], [0.525, 2.73, 9.35], [3.153, 3.64, 9.35], [1.051, 5.461, 9.35], [2.627, 0.91, 9.35], [-1.576, 4.55, 9.35], [0.0, 0.0, 9.35], [5.254, 1.82, 9.35], [-0.525, 1.517, 7.069], [2.102, 2.427, 7.069], [0.0, 4.247, 7.069], [-2.102, 6.067, 7.069], [4.729, 3.337, 7.069], [2.627, 5.157, 7.069], [4.204, 0.607, 7.069]]}}], "notes_on_the_results": {"notes": ["the sheet is chemically bound, by over 1 J/m², so mixed states may lie in its gap, and the barriers only say where the free sheet's edges would lie"]}, "run_times": ["starting structure from the learned potential PET-MAD, 2 runs (40 to 47 atoms): 44 to 52 s each on 16 vCPUs (AMD EPYC).", "r²SCAN+rVV10 relaxation in our DFT code, 2 runs (40 to 47 atoms): 160 to 218 s each on 16 vCPUs (AMD EPYC).", "r²SCAN+rVV10 single point in our DFT code, 2 runs (40 to 47 atoms): 104 to 172 s each on 16 vCPUs (AMD EPYC).", "r²SCAN+rVV10 single points on the whole and its two parts in our DFT code, 2 runs (40 to 47 atoms): 63 to 115 s each on 16 vCPUs (AMD EPYC)."]}